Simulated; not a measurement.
{"formula": "BiSbTe3", "space_group": "P2/m", "property": "a dopant's or impurity's charge states, levels and formation energy", "of": {"defect": "Mn on Sb's site"}, "series": ["Guests on Sb's site in BiSbTe3 (P2/m)", "Mn on Sb's site in different crystals"], "results": {"r²SCAN+rVV10": {"method": {"name": "r²SCAN+rVV10 supercell at one k-point, searched from several starting structures in PBEsol, corrected for its size, and set against HSE06's band edges, with the energies of the states that are stable or nearly so from a larger supercell of 100 atoms at four k-points", "program": "VASP 6.6.1 for the supercells and the alignment of the band edges, and our DFT code for the host's permittivities, gap in HSE06 and competing phases, with our own scripts for the search, the relaxations and the size correction", "known_error": "As it's run here, against 45 measured levels of 3d metals on a site (19 in Si or Ge), this method was 0.21 eV off on average, or 17% of the gap (101% at worst), and mostly too high, where guessing mid-gap is 24% off. Any that it didn't find in the gap (8) count as at its edge. That missed our pass mark, since it often mistook the change from one guest to another. As it's run here, 30 levels of 3d metals were 0.19 eV from measured ones on average, or 22% of their mean depth, and mostly too high. Any that it didn't find in the gap (1) count as at its edge. For impurities of all sorts it missed our pass mark in Ge, since it lacked over a fifth of the levels and it often mistook the change from one guest to another: 29 levels were 24% of the gap off on average, and mostly too high. The tests of the method as it's run here weren't blind: the calculation, and our rules for which values count, were refined after results on those cases had been seen, though nothing was fitted to them. With earlier builds and no larger supercell, a blind test passed our mark on 28 levels of Ti to Cu, nearly all in tetrahedral semiconductors, whose depths were 0.18 eV from measured ones on average (21% of the mean depth), though both in gaps of over 3.5 eV were 0.8 eV too high. Formation energies were checked only for 8 interstitial 3d metals in Si, and were 0.43 eV (16%) from measured ones on average, and mostly too low.", "formation_energies": "They are VASP's, all shifted by under 0.01 eV, which is our DFT code's difference from it on single points at a charge of −1, each with its own elements. That is because VASP's PAW files here are lighter."}, "values": {"host_band_gap_in_HSE06_eV": 0.6, "stable_charges": [0, -1], "further_charges_may_be_stable": true, "transition_levels": [{"charges": "0/-1", "above_valence_band_eV": null, "below_conduction_band_eV": null}], "formation_energy_with_fermi_level_at_valence_band_top_eV": {"0": null, "-1": 0.45}, "formation_energy_with_fermi_level_in_mid_gap_eV": 0.15, "growth_for_these_energies": {"favours_the_defect": "most", "chemical_potentials_from_elements_at_0_K_eV": {"Mn": -1.18, "Sb": -0.21}, "in_equilibrium_with": ["solid Sb₂Te₃ from the Materials Project", "solid MnTe₂ from the Materials Project", "solid MnTe from our own calculations"]}, "unpaired_electrons": {"-1": 5}}, "bader_charges": {"method": "Bader's partition of r²SCAN+rVV10's density in our DFT code, on VASP's structures and spins, in units of e. They are usually much smaller than formal charges.", "by_the_cell's_charge": {"−1": {"guest": 0.99, "atom_that_it_replaces": 0.6, "nearest_neighbours": [{"element": "Te", "count": 6, "mean_charge": -0.6, "in_the_perfect_crystal": -0.48}]}}}, "second_code": {"method": "Our DFT code repeated the stable states in r²SCAN+rVV10 as single points on VASP's structures and spins, with its own PAW files and its own energies of the elements. It then searched each for a lower electronic state, with the spin free and the atoms held. The structures, the band edges, any change in a larger supercell and any hydrogen-like estimate are taken from the first calculation, so those aren't checked.", "formation_energy_from_the_elements_in_mid_gap": {"VASP_eV": -0.82, "dft_eV": -0.82, "difference_as_percent": 0.4}, "search_by_charge": {"−1": "It found no state more than 0.05 eV lower."}}}, "HSE06": {"method": {"name": "HSE06 supercell at one k-point, with the atoms relaxed from where r²SCAN+rVV10 left them after a search in PBEsol, and corrected for its size, with r²SCAN+rVV10's changes of energy in a larger supercell of 100 atoms at four k-points", "program": "Our DFT code, after the semilocal runs in VASP 6.6.1, with our own scripts for the search, the relaxations and the size correction", "known_error": "As it's run here, against 45 measured levels of 3d metals on a site (19 in Si or Ge), this method was 0.18 eV off on average, or 16% of the gap (101% at worst), where guessing mid-gap is 24% off. Any that it didn't find in the gap (7) count as at its edge. That missed our pass mark, since it often mistook the change from one guest to another. As it's run here, 30 levels of 3d metals were 0.18 eV from measured ones on average, or 21% of their mean depth. Any that it didn't find in the gap (5) count as at its edge. For impurities of all sorts it missed our pass mark in Ge, since it lacked over a fifth of the levels and it often mistook the change from one guest to another: 30 levels were 24% of the gap off on average, and mostly too high. The tests of the method as it's run here weren't blind: the calculation, and our rules for which values count, were refined after results on those cases had been seen, though nothing was fitted to them."}, "values": {"host_band_gap_eV": 0.63, "stable_charges": [0, -1], "further_charges_may_be_stable": true, "transition_levels": [{"charges": "0/-1", "above_valence_band_eV": null, "below_conduction_band_eV": null}]}}, "DD-RSH-CAM": {"method": {"name": "DD-RSH-CAM supercell at one k-point, with the atoms relaxed from where r²SCAN+rVV10 left them after a search in PBEsol, and corrected for its size, with r²SCAN+rVV10's changes of energy in a larger supercell of 100 atoms at four k-points", "program": "Our DFT code, after the semilocal runs in VASP 6.6.1, with our own scripts for the search, the relaxations and the size correction", "known_error": "As it's run here, against 42 measured levels of 3d metals on a site (19 in Si or Ge), this method was 0.23 eV off on average, or 19% of the gap (89% at worst), where guessing mid-gap is 24% off. Any that it didn't find in the gap (7) count as at its edge. That missed our pass mark, since it often mistook the change from one guest to another. It gave no value for 3 more. As it's run here, 27 levels of 3d metals were 0.44 eV from measured ones on average, or 51% of their mean depth. We count that as a miss. Any that it didn't find in the gap (7) count as at its edge. It gave no value for 3 more, which may be the harder ones. For impurities of all sorts it missed our pass mark in Ge, since it lacked over a fifth of the levels and it often mistook the change from one guest to another: 30 levels were 23% of the gap off on average, and mostly too high. The tests of the method as it's run here weren't blind: the calculation, and our rules for which values count, were refined after results on those cases had been seen, though nothing was fitted to them."}, "values": {"host_band_gap_eV": 0.47, "stable_charges": [0, -1], "further_charges_may_be_stable": true, "transition_levels": [{"charges": "0/-1", "above_valence_band_eV": null, "below_conduction_band_eV": null}]}}}, "agreement": "The functionals r²SCAN+rVV10, HSE06 and DD-RSH-CAM agree that this defect can turn negative (an acceptor level), and that it is stable at a charge of 0 and −1. A level counts here however deep it is, and needn't dope the crystal. Further charges may be stable in each. No level has a value in two of them. Levels that aren't settled in r²SCAN+rVV10, HSE06 and DD-RSH-CAM are left out of this comparison, and may differ more. These results aren't independent: the hybrids start from r²SCAN+rVV10's structures and spins, or from each other's, and try no other charge, and r²SCAN+rVV10 takes HSE06's band edges.", "formation_energy_from_the_elements_in_mid_gap": {"about": "The guest comes from its element at 0 K, and any atom that it replaces returns to its own, so no compound limits their chemical potentials. The Fermi level is in the middle of HSE06's gap, and each method has its own lowest charge there. The elements have r²SCAN's structures and magnetic orders in each method, but for weak moments and moves worth under 0.05 eV, and any change that r²SCAN found in a larger supercell is added in each. Unless it's noted otherwise, the r²SCAN and rev-vdW-DF2 values are VASP's, shifted by our DFT code's difference from it on single points in r²SCAN. The HSE06 value comes from the same code and supercells as its levels, with no dispersion forces. The rev-vdW-DF2 value comes from single points in VASP on r²SCAN's structures and spins, at each charge within 0.5 eV of the lowest in r²SCAN. HSE06's and rev-vdW-DF2's formation energies haven't been checked against measurements.", "r²SCAN+rVV10": {"program": "VASP, shifted towards our DFT code", "charge": -1, "energy_eV": -0.82}, "HSE06": {"no_value": "It isn't settled in this method."}, "rev-vdW-DF2": {"program": "VASP, shifted towards our DFT code", "charge": -1, "energy_eV": 0.1}, "agreement": {"on_the_sign": "too near zero to tell", "spread_eV": 0.92, "spread_as_percent_of_the_mean_size": 200}}, "explaining_quantities": {"about": "These are for the first supercell, and the charges that came out stable, except those whose energy is only an estimate. Each functional relaxes from the last one's structure, and stops once it's predicted to gain under 8 meV more (16 in r²SCAN, after its first step), so distances may be a few hundredths of an Å off its own minimum, or still the last one's. One k-point can split bonds that should be equal, by as much as 6% for a soft centre in a narrow gap, and so a splitting of that size doesn't show a real distortion. A guest's move off its site may be false too. Orbitals are Kohn–Sham ones at the supercell's one k-point, which misses the band edges, and count from that functional's own valence-band top with no correction for the cell's charge, so they aren't transition levels. The nearest atoms needn't all be bonded.", "host_band_edges_on_r²SCAN+rVV10's_structure_with_the_mean_potentials_aligned": {"r²SCAN+rVV10": {"valence_band_top_eV": 0.0, "conduction_band_bottom_eV": 0.44}, "HSE06": {"valence_band_top_eV": -0.16, "conduction_band_bottom_eV": 0.44}}, "host_static_permittivity_in_r²SCAN_principal_values": [27.1, 157.0, 159.9], "r²SCAN+rVV10": {"moments_and_shares": "within VASP's atomic spheres", "nearest_atoms_of_the_replaced_atom_Å": {"Te": [2.98, 3.01, 3.02, 3.19, 3.2, 3.22]}, "by_charge": {"-1": {"nearest_atoms_Å": {"Te": [2.89, 2.9, 2.91, 2.99, 3.01, 3.13]}, "guest_off_its_site_Å": 0.11, "largest_move_of_a_host_atom_Å": 0.19, "the_cell's_moment_μB": 5, "moment_on_the_guest_μB": 4.37, "highest_filled_orbital": {"eV": -0.19, "percent_on_the_guest": 6}, "lowest_empty_orbital": {"eV": 0.71, "percent_on_the_guest": 1}}}}, "HSE06": {"moments_and_shares": "Hirshfeld's and Voronoi's, in our DFT code", "nearest_atoms_of_the_replaced_atom_Å": {"Te": [2.96, 2.99, 3.0, 3.18, 3.2, 3.21]}, "by_charge": {"-1": {"is_settled": false, "nearest_atoms_Å": {"Te": [2.92, 2.93, 2.93, 3.02, 3.03, 3.14]}, "guest_off_its_site_Å": 0.09, "largest_move_of_a_host_atom_Å": 0.13, "the_cell's_moment_μB": 5, "moment_on_the_guest_μB": 4.61, "highest_filled_orbital": {"eV": -0.21, "percent_on_the_guest": 1}, "lowest_empty_orbital": {"eV": 0.98, "percent_on_the_guest": 1}}}}, "DD-RSH-CAM": {"moments_and_shares": "Hirshfeld's and Voronoi's, in our DFT code", "nearest_atoms_of_the_replaced_atom_Å": {"Te": [2.97, 3.0, 3.01, 3.19, 3.2, 3.22]}, "by_charge": {"-1": {"is_settled": false, "nearest_atoms_Å": {"Te": [2.96, 2.96, 2.97, 3.05, 3.06, 3.16]}, "guest_off_its_site_Å": 0.08, "largest_move_of_a_host_atom_Å": 0.1, "the_cell's_moment_μB": 5, "moment_on_the_guest_μB": 4.75, "highest_filled_orbital": {"eV": -0.23, "percent_on_the_guest": 1}, "lowest_empty_orbital": {"eV": 0.8, "percent_on_the_guest": 1}}}}}, "structure": {"host": {"relaxed_in": "r²SCAN+rVV10", "relaxed_by": "our DFT code", "cell": {"a": 7.526, "b": 4.339, "c": 10.692, "beta": 103.61}, "sites": [["Bi", "2m", 0.3967, 0, 0.1951], ["Sb", "2n", 0.1013, 0.5, 0.8084], ["Te", "1a", 0, 0, 0], ["Te", "1e", 0.5, 0.5, 0], ["Te", "2m", 0.2064, 0, 0.646], ["Te", "2n", 0.2771, 0.5, 0.3604]], "starting_structure": "an ordered model of a disordered alloy, made by putting other elements into a structure from the Materials Project or the Crystallography Open Database and relaxing it with the learned potential PET-OMat"}, "defect_in_r²SCAN+rVV10": {"supercell_vectors_Å": [[-7.526, 8.678, 0.004], [5.016, 4.339, 10.388], [2.51, 8.678, -10.393]], "the_16_nearest_atoms_from_the_guest_by_charge_Å": {"-1": [["Te", 1.17, 2.06, -1.65], ["Te", 1.17, -2.06, -1.67], ["Te", -2.32, 0.0, -1.75], ["Te", -1.13, 2.07, 1.84], ["Te", -1.15, -2.08, 1.85], ["Te", 2.51, 0.01, 1.87], ["Bi", -3.67, 2.14, -0.14], ["Bi", -3.68, -2.15, -0.14], ["Sb", 0.04, 4.27, -0.12], ["Sb", 0.07, -4.28, -0.1], ["Bi", 3.8, 2.15, -0.13], ["Bi", 3.79, -2.18, -0.14], ["Sb", -2.42, 0.01, 3.88], ["Bi", 1.32, -2.17, 3.94], ["Bi", 1.31, 2.18, 3.94], ["Te", -2.39, -4.32, -1.87]]}}}, "notes": {"on all the methods": ["Charges from +4 to −2 were calculated, in a supercell of 50 atoms whose images lie 11.5 Å apart. There, at one mean-value k-point, away from Γ, VASP relaxed 71 defect structures with PBEsol, and then, with r²SCAN+rVV10, the best at each charge that the defect held. A relaxation stops, often at its first step in the second functional, once it is predicted to gain under 4 meV more in the first or 8 meV in the second (16 after its first step), and that gain is counted. One that runs out of steps may have up to 50 meV left. The size correction (after Kumagai and Oba) uses a static permittivity of 27 to 160 by axis. Across a direct gap of only 0.47 eV that permittivity may be too large, and so the correction too small. It may also be unconverged. Of the structures in PBEsol, 8 began from random distortions, at charges of 0 and −1. Where PBEsol left other forms near the best there, the lowest few were relaxed in r²SCAN+rVV10 too. Last, four in PBEsol began from the best structure of a nearby charge. That stage found no clearly lower state that is counted.", "Only the nearest neighbours are listed, so longer bonds may be left out.", "Every value leaves out spin–orbit coupling, which in r²SCAN+rVV10 narrows the host's gap by 0.35 eV (78%).", "The host was relaxed with its symmetry kept. On a coarser k-mesh that both codes took, VASP's gap with the supercell's PAW files differs from our DFT code's in HSE06 by −0.069 eV (−11.4%), and in DD-RSH-CAM by −0.055 eV (−11.9%). The conduction-band bottom is set by our DFT code's gap, so depths below it from VASP's cells would change by as much against VASP's own.", "DD-RSH-CAM's share of exact exchange comes from the electronic permittivity in r²SCAN, and wasn't made self-consistent. Fitted to the screening in the random-phase approximation on r²SCAN's bands, its inverse range is 1.17 Å⁻¹.", "Spin–orbit coupling closes the host's gap in r²SCAN, or nearly does, and may invert its bands, so that gap's change may understate how far the edges move.", "The search can still miss a lower structure. In 91 settled defects of a random sample, twelve further random starting structures at each charge that they held lowered the least energy at some Fermi level by over 0.1 eV in 11, in r²SCAN's first supercell. The median of those falls was 0.4 eV (17% of the gap), and the largest 1.9 eV. Counting unstable charges too, 27 of 424 states fell by over 0.1 eV. This record's values include no such further random structures.", "To scale any error here, 0.1 eV is 17% of this crystal's gap in HSE06. The tests and other runs of ours that the methods' notes cite mostly used earlier builds of the programs."], "on r²SCAN+rVV10": ["Aligned by the mean electrostatic potential, HSE06's valence-band top lies 0.16 eV below r²SCAN+rVV10's, and its conduction-band bottom 0.01 eV above r²SCAN+rVV10's, whose gap is 0.44 eV with the supercell's settings. Unless it is said below, a deep level stays put while those edges move, so its depth changes by that edge's shift.", "With r²SCAN+rVV10, VASP also relaxed the states that are stable or nearly so in a larger supercell, of 100 atoms whose images lie 15.1 Å apart, and corrected them likewise. That changed their energies by +0.13 eV at 0 and +0.05 eV at −1. In that cell they and the perfect crystal were last relaxed with four k-points in place of one, which by itself changed their energies by up to 0.01 eV, except that a state with a trapped or a widely spread carrier kept one, and takes that change from a state without it. The results include those changes, while the structures are the first cell's. Any other charge takes the change of the nearest one that was repeated. Counting from the valence-band top, the first cell alone gave (0/−1) not settled.", "The level (0/−1) isn't given: a further hole may well be held like the one before it, but this method can't show how deeply. It isn't known whether the defect can turn positive.", "At a charge of −1, with five unpaired electrons and 96% of the atoms' spin on one Mn, it has 6 Te at 2.89 to 3.13 Å, where Sb had 6 Te at 2.99 to 3.21 Å.", "These energies put the crystal 2 meV per atom above its competing phases of other formulas, which is within the functional's error, so it is taken as level with them, which narrows the chemical potentials' range or fixes them.", "Where Mn has a partly filled d or f shell, its levels are less sure, since r²SCAN misplaces such a shell.", "These further numbers aren't settled. By r²SCAN+rVV10's own states, at +4, +3, +2, +1, 0, −1 and −2, (0/−1) lies 0.25 eV inside the valence band. A carrier in a wide orbital is counted from its band edge there, and moves with it from r²SCAN to HSE06. The energy of so spread a hole depends on the cell. At its one k-point, the perfect crystal's highest filled level lies 0.22 eV below the valence-band top.", "These numbers aren't settled, and are only for information. With the Fermi level at the valence-band top, the formation energy came out at 0.45 eV or less at a charge of 0. A bound isn't a run's energy, but that of the next charge with a weakly bound carrier added.", "With the Fermi level at the valence-band top, the formation energy is 1.27 eV at a charge of +2. By these runs that charge is never stable, and in a larger cell the defect may not keep it.", "No formation energy is given at a charge of +4 or −2, where the spin that lay lowest in PBEsol had some of its charge in a band, so that the one that was kept may be an excited state.", "With the Fermi level less than 0.15 eV below the conduction-band bottom its energy is below zero, so it would form until it had pushed the Fermi level back.", "The chemical potentials rest on energies at 0 K in r²SCAN+rVV10, by our DFT code, of the elements, the host and any competing phases, each relaxed within its symmetry and searched for lower magnetic states in small cells. Those phases were picked from lists of known and predicted crystals by earlier calculations and learned potentials' estimates, so one may have been missed. Unmeasured cells that seem to be only the host with a little of the guest weren't counted."], "on HSE06": ["Our DFT code then relaxed the perfect cell and seven of the defect's structures in HSE06, on the same lattice but without dispersion forces. The perfect cell's atoms moved by up to 0.05 Å, which gained 0.05 eV, and the defect's structures were given the same moves beforehand. The valence-band top and the gap of 0.63 eV are HSE06's by our DFT code for the crystal's own cell, whose atoms were relaxed likewise, but on a k-mesh and with its symmetry kept. That widened the gap by 0.03 eV.", "At each structure's end our DFT code searched for a lower electronic state, with the net spin free. The atoms were held in that search, so it can miss a state that is lower only once they have moved. At a charge of −2 it found a state 2.77 eV lower, with a net moment of 4.0 μB, which isn't counted, since a carrier is in a band or a wide orbital there, which gains too much by exchange with itself in so small a cell.", "With r²SCAN+rVV10, VASP also relaxed the states that are stable or nearly so in a larger supercell, of 100 atoms whose images lie 15.1 Å apart, and corrected them likewise. That changed their energies by +0.13 eV at 0 and +0.05 eV at −1. In that cell they and the perfect crystal were last relaxed with four k-points in place of one, which by itself changed their energies by up to 0.01 eV, except that a state with a trapped or a widely spread carrier kept one, and takes that change from a state without it. HSE06 wasn't run in that cell, and its energies at those charges are given the same changes. Any other charge takes the change of the nearest one that was repeated.", "As the Fermi level rises through the gap, the defect's charge goes from 0 to −1. (0/−1) isn't settled: at a charge of 0, a further hole may well be held like the one before it, but this method can't show by how much. It isn't known whether the defect can turn positive.", "Counting from the valence-band top, the study from r²SCAN+rVV10's energies, in HSE06's gap of 0.60 eV on r²SCAN's structure, has (0/−1) not settled.", "At a charge of −1, with five unpaired electrons and 92% of the atoms' spin on one Mn, it has 6 Te at 2.92 to 3.14 Å, where Sb had 6 Te at 2.96 to 3.20 Å.", "In HSE06 some of the charge is in a band at a charge of +4, +2 and 0, so those are left out.", "The defect's own relaxation in HSE06 gained 0.03 eV at −1 and 0.08 eV at −2.", "Where Mn has a partly filled d or f shell, its levels are less sure, since its starting structures and spins come from semilocal functionals, and a hybrid too can misplace such a shell.", "These further numbers aren't settled. A state at a charge of 0 isn't counted, since some of the charge is in a band. If it is counted, then by HSE06's own states, at +4, +2, 0, −1 and −2, (0/−1) lies 0.18 eV inside the valence band. The energy of so spread a hole depends on the cell. At its one k-point, the perfect crystal's highest filled level lies 0.21 eV below the valence-band top, and the hole gains up to 0.08 eV by exchange with itself."], "on DD-RSH-CAM": ["Our DFT code then relaxed the perfect cell and seven of the defect's structures in DD-RSH-CAM, on the same lattice but without dispersion forces. The perfect cell's atoms moved by up to 0.02 Å, which gained 0.00 eV, and the defect's structures were given the same moves beforehand. The valence-band top and the gap of 0.47 eV are DD-RSH-CAM's by our DFT code for the crystal's own cell, whose atoms were relaxed likewise, but on a k-mesh and with its symmetry kept. That widened the gap by 0.01 eV. DD-RSH-CAM's share of exact exchange falls from 100% at short range to 3% at long range, which is the inverse of the crystal's electronic permittivity, and is half way between at 0.4 Å.", "At each structure's end our DFT code searched for a lower electronic state, with the net spin free. The atoms were held in that search, so it can miss a state that is lower only once they have moved. At a charge of −2 it found a state 5.21 eV lower, with a net moment of 6.0 μB, which isn't counted, since a carrier is in a band or a wide orbital there, which gains too much by exchange with itself in so small a cell.", "With r²SCAN+rVV10, VASP also relaxed the states that are stable or nearly so in a larger supercell, of 100 atoms whose images lie 15.1 Å apart, and corrected them likewise. That changed their energies by +0.13 eV at 0 and +0.05 eV at −1. In that cell they and the perfect crystal were last relaxed with four k-points in place of one, which by itself changed their energies by up to 0.01 eV, except that a state with a trapped or a widely spread carrier kept one, and takes that change from a state without it. DD-RSH-CAM wasn't run in that cell, and its energies at those charges are given the same changes. Any other charge takes the change of the nearest one that was repeated.", "As the Fermi level rises through the gap, the defect's charge goes from 0 to −1. (0/−1) isn't settled: at a charge of 0, a further hole may well be held like the one before it, but this method can't show by how much. It isn't known whether the defect can turn positive.", "Counting from the valence-band top, the study from r²SCAN+rVV10's energies, in HSE06's gap of 0.6 eV, has (0/−1) not settled.", "At a charge of −1, with five unpaired electrons and 95% of the atoms' spin on one Mn, it has 6 Te at 2.96 to 3.16 Å, where Sb had 6 Te at 2.98 to 3.21 Å.", "In DD-RSH-CAM some of the charge is in a band at a charge of +4, +2 and 0, so those are left out.", "The defect's own relaxation in DD-RSH-CAM gained 0.05 eV at −1 and 0.41 eV at −2.", "Where Mn has a partly filled d or f shell, its levels are less sure, since its starting structures and spins come from semilocal functionals, and a hybrid too can misplace such a shell.", "These further numbers aren't settled. A state at a charge of 0 isn't counted, since some of the charge is in a band. If it is counted, then by DD-RSH-CAM's own states, at +4, +2, 0, −1 and −2, (0/−1) lies 0.23 eV inside the valence band. The energy of so spread a hole depends on the cell. At its one k-point, the perfect crystal's highest filled level lies 0.23 eV below the valence-band top, and the hole gains up to 0.06 eV by exchange with itself."]}, "run_times": ["HSE06 single point, with a search for lower states, in our DFT code (50 atoms): 312 s on 8 vCPUs (AMD EPYC).", "HSE06 relaxation, with a search for lower states, in our DFT code, 8 runs (50 atoms): 275 to 3,053 s each on 8 vCPUs (AMD EPYC, Intel Xeon).", "HSE06 band edges of the host in our DFT code, 2 runs (10 atoms): 15 to 25 s each on 16 vCPUs (Intel Xeon).", "HSE06 relaxation of the host's own cell in our DFT code (10 atoms): 47 s on 8 vCPUs (AMD EPYC).", "DD-RSH-CAM single point, with a search for lower states, in our DFT code (50 atoms): 811 s on 8 vCPUs (Intel Xeon).", "DD-RSH-CAM relaxation, with a search for lower states, in our DFT code, 8 runs (50 atoms): 355 to 5,588 s each on 8 vCPUs (AMD EPYC, Intel Xeon).", "DD-RSH-CAM band edges of the host in our DFT code, 2 runs (10 atoms): 16 to 29 s each on 16 vCPUs (Intel Xeon).", "DD-RSH-CAM relaxation of the host's own cell in our DFT code (10 atoms): 58 s on 8 vCPUs (AMD EPYC).", "HSE06 single point of a reference in our DFT code, 2 runs (2 to 29 atoms): 64 to 716 s each on 8 vCPUs (AMD EPYC, Intel Xeon).", "r²SCAN+rVV10 single point, with a search for lower states, in our DFT code, 2 runs (50 atoms): 153 to 196 s each on 8 vCPUs (Intel Xeon).", "r²SCAN+rVV10 single point of a reference in our DFT code, 2 runs (2 to 29 atoms): 8 to 79 s each on 8 vCPUs (AMD EPYC, Intel Xeon)."]}